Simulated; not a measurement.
{"series": "Core levels after adsorption of compounds of S on Ir(111), with a quarter layer of O in fcc hollows (2×2)", "what_changes": "the ligands", "about": "These values are gathered from the members' own records, and the series may have further members that aren't given here. A pair of members is compared in the methods that have both. The methods disagree on it if two put it in opposite orders, each by more than any stated margin, and it's otherwise too close to tell if one is within that margin. Signs are counted likewise. A percentage is null where the mean size is within the margin. Agreement between methods doesn't show that they're right.", "quantities": [{"quantity": "S 2p3/2 binding energy from the Fermi level, in eV", "methods_and_checks": ["Plane-wave PAW DFT in VASP 6.6.1, as the difference of total energies with and without a core hole, corrected on a surface for the hole's periodic images. Each functional takes the same structure, which r²SCAN+rVV10 in our DFT code relaxed, mostly from a learned potential's proposal. Each element's binding energies are tied to one measured line, so the functionals' agreement on their size shows little, and it's their changes between members that test them. The runs have a frozen core, and on our test molecules r²SCAN's 2p shifts of Al, Si, P and S were on average 6 to 7% larger than all-electron PySCF's, by up to 0.6 eV, and some metals' were off by as large a share or more. A small shift whose initial- and final-state parts nearly cancel can be off by a larger one. A member with unlike atoms of an element gives the sort that its note names. Unless the quantity names an element, that atom can be of another element from one member to the next, as the one that binds comes first. Outside metals each face has its own zero, its vacuum level, so a change of binding energy between faces includes that of their potentials, and spectra wouldn't show it as it stands. Members can differ in their site and coverage, and their own records have the known errors."], "members": [{"member": "SOCl2", "note": "2p3/2 of S in SOCl2, bonded to O and 2 Cl, and to Ir of the surface", "r²SCAN": 165.78, "RPBE": 165.6, "PBEsol": 165.61}, {"member": "SF4", "note": "2p3/2 of S in SF4, bonded to 4 F, and to Ir of the surface; its sort is unchecked against measurements", "r²SCAN": 168.4, "RPBE": 168.13, "PBEsol": 168.08}], "agreement": {"margin": 0.1, "all methods": {"on_each_member's_sign": {"agree": 2, "disagree": 0}, "on_each_pair's_order": {"agree": 1, "disagree": 0}}, "RPBE against r²SCAN": {"on_each_member's_sign": {"agree": 2, "disagree": 0}, "on_each_pair's_order": {"agree": 1, "disagree": 0}, "mean_difference": -0.225, "mean_absolute_difference_as_percent_of_the_mean_size": 0.1, "mean_absolute_difference_in_changes_between_members_as_percent_of_their_mean_size": 3.4}, "PBEsol against r²SCAN": {"on_each_member's_sign": {"agree": 2, "disagree": 0}, "on_each_pair's_order": {"agree": 1, "disagree": 0}, "mean_difference": -0.245, "mean_absolute_difference_as_percent_of_the_mean_size": 0.1, "mean_absolute_difference_in_changes_between_members_as_percent_of_their_mean_size": 5.7}}}, {"quantity": "shift of the named atom's line from the free molecule's, in eV", "methods_and_checks": ["Plane-wave PAW DFT in VASP 6.6.1, as the difference of total energies with and without a core hole, corrected on a surface for the hole's periodic images. Each functional takes the same structure, which r²SCAN+rVV10 in our DFT code relaxed, mostly from a learned potential's proposal. Each element's binding energies are tied to one measured line, so the functionals' agreement on their size shows little, and it's their changes between members that test them. The runs have a frozen core, and on our test molecules r²SCAN's 2p shifts of Al, Si, P and S were on average 6 to 7% larger than all-electron PySCF's, by up to 0.6 eV, and some metals' were off by as large a share or more. A small shift whose initial- and final-state parts nearly cancel can be off by a larger one. A member with unlike atoms of an element gives the sort that its note names. Unless the quantity names an element, that atom can be of another element from one member to the next, as the one that binds comes first. Outside metals each face has its own zero, its vacuum level, so a change of binding energy between faces includes that of their potentials, and spectra wouldn't show it as it stands. Members can differ in their site and coverage, and their own records have the known errors."], "members": [{"member": "SOCl2", "note": "2p3/2 of S in SOCl2, bonded to O and 2 Cl, and to Ir of the surface; counted from free SOCl2's S bonded to O and 2 Cl", "r²SCAN": -2.9, "RPBE": -3.01, "PBEsol": -2.82}, {"member": "SF4", "note": "2p3/2 of S in SF4, bonded to 4 F, and to Ir of the surface; counted from free SF4's S bonded to 4 F; its sort is unchecked against measurements", "r²SCAN": -3.29, "RPBE": -3.39, "PBEsol": -3.23}], "agreement": {"margin": 0.1, "all methods": {"on_each_member's_sign": {"agree": 2, "disagree": 0}, "on_each_pair's_order": {"agree": 1, "disagree": 0}}, "RPBE against r²SCAN": {"on_each_member's_sign": {"agree": 2, "disagree": 0}, "on_each_pair's_order": {"agree": 1, "disagree": 0}, "mean_difference": -0.105, "mean_absolute_difference_as_percent_of_the_mean_size": 3.4, "mean_absolute_difference_in_changes_between_members_as_percent_of_their_mean_size": 2.6}, "PBEsol against r²SCAN": {"on_each_member's_sign": {"agree": 2, "disagree": 0}, "on_each_pair's_order": {"agree": 1, "disagree": 0}, "mean_difference": 0.07, "mean_absolute_difference_as_percent_of_the_mean_size": 2.3, "mean_absolute_difference_in_changes_between_members_as_percent_of_their_mean_size": 5.1}}}, {"quantity": "shift from the substrate's own line, of a surface atom that the species has changed, in eV", "methods_and_checks": ["Plane-wave PAW DFT in VASP 6.6.1, as the difference of total energies with and without a core hole, corrected on a surface for the hole's periodic images. Each functional takes the same structure, which r²SCAN+rVV10 in our DFT code relaxed, mostly from a learned potential's proposal. Each element's binding energies are tied to one measured line, so the functionals' agreement on their size shows little, and it's their changes between members that test them. The runs have a frozen core, and on our test molecules r²SCAN's 2p shifts of Al, Si, P and S were on average 6 to 7% larger than all-electron PySCF's, by up to 0.6 eV, and some metals' were off by as large a share or more. A small shift whose initial- and final-state parts nearly cancel can be off by a larger one. A member with unlike atoms of an element gives the sort that its note names. Unless the quantity names an element, that atom can be of another element from one member to the next, as the one that binds comes first. Outside metals each face has its own zero, its vacuum level, so a change of binding energy between faces includes that of their potentials, and spectra wouldn't show it as it stands. Members can differ in their site and coverage, and their own records have the known errors."], "members": [{"member": "SOCl2", "note": "4f7/2 of surface Ir bonded to 9 Ir, and to S of the species", "r²SCAN": -0.18, "RPBE": -0.2, "PBEsol": -0.2}, {"member": "SF4", "note": "4f7/2 of surface Ir bonded to 9 Ir, and to S of the species; its sort is unchecked against measurements", "r²SCAN": -0.25, "RPBE": -0.27, "PBEsol": -0.27}], "agreement": {"margin": 0.1, "all methods": {"on_each_member's_sign": {"agree": 2, "disagree": 0}, "on_each_pair's_order": {"agree": 0, "disagree": 0, "too_close_to_tell": 1}}, "RPBE against r²SCAN": {"on_each_member's_sign": {"agree": 2, "disagree": 0}, "on_each_pair's_order": {"agree": 0, "disagree": 0, "too_close_to_tell": 1}, "mean_difference": -0.02, "mean_absolute_difference_as_percent_of_the_mean_size": 9.3, "mean_absolute_difference_in_changes_between_members_as_percent_of_their_mean_size": null}, "PBEsol against r²SCAN": {"on_each_member's_sign": {"agree": 2, "disagree": 0}, "on_each_pair's_order": {"agree": 0, "disagree": 0, "too_close_to_tell": 1}, "mean_difference": -0.02, "mean_absolute_difference_as_percent_of_the_mean_size": 9.3, "mean_absolute_difference_in_changes_between_members_as_percent_of_their_mean_size": null}}}]}